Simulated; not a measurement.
{"formula": "BiGaAl2Se6", "space_group": "C2/c", "property": "effective masses", "method": {"name": "r²SCAN+rVV10 without spin–orbit coupling or phonons, as the bare bands' conductivity masses, averaged over each edge's carriers at 300 K", "program": "The DFT code and BoltzTraP2 26.3.1", "known_error": "Without spin–orbit coupling, masses in compounds of Tl, Pb, Bi, Po or At can be far off, and in our tests on two lead chalcogenides were about four times the measured ones or more."}, "notes": ["The layers lie in the bc plane.", "A carrier's mass is the harmonic mean over directions.", "The distance to the next band is the least at one k-point, among the states within 0.1 eV of the edge.", "Spin–orbit coupling on its heavy atoms can change the masses markedly.", "Coordinates of k are in the reciprocal axes of the conventional cell.", "The remaining notes are on the crystal's structure and ground state.", "Without spin–orbit coupling, the gap in r²SCAN+rVV10 of a compound of Pb, Bi or Po can be far wider than the real one, as it is in PbTe and Bi₂Te₃.", "With spin–orbit coupling a gap in r²SCAN+rVV10 is usually too narrow, so it needn't be nearer the real one than the gap without."], "values": {"electron_mass_mₑ": 0.61, "electron_masses_by_direction_mₑ": {"at 2° from c": 0.41, "along b": 0.46, "at 2° from the normal to the bc plane": 3.5}, "electron_mass_within_layers_mₑ": 0.44, "electron_density_of_states_mass_mₑ": 1.1, "effective_density_of_conduction_states_at_300_K_per_cm3": 2.9e+19, "conduction_bottom_at": "near k = (0.3, 0, −0.01)", "distance_to_the_next_conduction_band_eV": 0.23, "hole_mass_mₑ": 2.2, "hole_masses_by_direction_mₑ": {"at 21° from [10−1]": 1.3, "along b": 2.5, "at 17° from [101]": 4.5}, "hole_mass_within_layers_mₑ": 1.9, "hole_density_of_states_mass_mₑ": 2.9, "effective_density_of_valence_states_at_300_K_per_cm3": 1.2e+20, "valence_top_at": "near k = (0.99, 0, −0.08)", "distance_to_the_next_valence_band_eV": 0.12}, "structure": {"cell": {"a": 13.541, "b": 12.949, "c": 6.958, "beta": 112.06}, "sites": [["Bi", "4e", 0, 0.09, 0.25], ["Ga", "4e", 0, 0.8203, 0.25], ["Al", "8f", 0.0723, 0.413, 0.1248], ["Se", "8f", 0.1221, 0.4277, 0.5018], ["Se", "8f", 0.1274, 0.2503, 0.0683], ["Se", "8f", 0.129, 0.0663, 0.6891]], "relaxed_in": "r²SCAN+rVV10", "starting_structure": "a calculated one from the Alexandria database"}, "ground_state": {"method": "r²SCAN+rVV10", "program": "dft", "energy_above_hull_meV_per_atom": 60, "magnetic_order": "none"}, "run_times": {"this_property": ["r²SCAN+rVV10 single point with band energies, 6 runs (20 atoms, 18 k-points): from 12 s (bands at 34 k-points) to 74 s (bands at 257 k-points) on 16 vCPUs (AMD EPYC), summing to 4.7 min.", "r²SCAN+rVV10 single point with band energies (20 atoms, 18 k-points, bands at 2 k-points): 25 s on 4 vCPUs (AMD EPYC).", "BoltzTraP2, band interpolation and Boltzmann transport (20 atoms, 6 bands, 661 irreducible k-points): 15 s on 4 vCPUs (Intel Xeon).", "Together these used 77 vCPU-minutes."]}}